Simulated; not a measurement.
{"formula": "Ba3O2(AsO4)", "space_group": "Cmc2_1", "property": "orbital make-up of the electronic states", "method": {"name": "r²SCAN, with Löwdin's projections of the states", "program": "our DFT code", "known_error": "In our tests on 61 crystals, our DFT code and VASP agreed within 0.05 eV on a centre and 1 point on a share nine times in ten, but another choice of orbitals often changes a share by 10 to 60% of itself, and typically moves a centre by 0.1 eV, or by 0.3 for an early metal's d and 0.7 for a metal's p."}, "notes": ["Our DFT code projects the states on free atoms' orbitals, made orthogonal by Löwdin's method, and our own script averages over energy, so counts and shares are approximate.", "A shell's centre is the mean energy of the middle 80% of its filled states, over all its element's atoms, and its marks are the means around their 10% and 90% points. Its count includes its share of the bonds, so a formally empty shell has one too.", "What a shell has below the lowest energy that is counted, as in the 2s bands of N, O and F, is left out, so its count can be short.", "Energies are from the valence-band top, and states are counted down to −12 eV, or −17 for Ba 5p and As 4s. A shell may have gaps between its marks, so its centre is a mean and needn't be a level. Weight in a distant band can pull a mark far out, and the centre too.", "The shares of the highest filled and the lowest empty state are means over any states that are degenerate with them. Those within 0.3 eV can differ, since a flatter band nearby can outweigh that state.", "The rest of the states lies in shells that aren't named, such as most elements' outer s, or in no orbital, as between the atoms. Most metals' empty p shells aren't projected on, so their neighbours' counts and shares take in part of that weight.", "The empty d shell of Ba is projected on for the shares, and not for the counts.", "The d shell of Ba is wide enough to take in part of the neighbours' states, so its weight in the filled states can be too high.", "These states are calculated without spin–orbit coupling, which would split Ba 5p.", "The remaining notes are on the crystal's structure and ground state.", "Where the moments lie on non-metals, the gap in r²SCAN can be far narrower than a hybrid functional's.", "r²SCAN can choose the wrong magnetic order, or give one to a crystal that really has none."], "caution": "The crystal's structure or ground state is in some doubt; see the notes after the results.", "structure": {"cell": {"a": 10.492, "b": 13.189, "c": 5.725}, "sites": [["Ba", "4a", 0, 0.1066, 0], ["Ba", "8b", 0.1949, 0.3903, 0.0291], ["As", "4a", 0, 0.3055, 0.5676], ["O", "4a", 0, 0.2949, 0.2725], ["O", "4a", 0, 0.4283, 0.6595], ["O", "8b", 0.131, 0.248, 0.6826], ["O", "8b", 0.161, 0.0073, 0.2672]], "relaxed_in": "r²SCAN", "starting_structure": "a calculated one from the Alexandria database"}, "values": {"filled_shells": {"Ba 5p": {"electrons_per_atom": 5.9, "centre_eV": -10.59, "lower_mark_eV": -11.0, "upper_mark_eV": -9.3}, "As 4s": {"electrons_per_atom": 0.5, "centre_eV": -8.2, "lower_mark_eV": -9.4, "upper_mark_eV": -8.1}, "As 4p": {"electrons_per_atom": 1.2, "centre_eV": -4.81, "lower_mark_eV": -5.0, "upper_mark_eV": -4.1}, "O 2p": {"electrons_per_atom": 5.1, "centre_eV": -2.02, "lower_mark_eV": -5.4, "upper_mark_eV": -0.6}}, "shares_within_0.3_eV_of_the_valence_band_top_percent": {"O 2p": 87, "Ba 5d": 7, "the rest": 6}, "shares_within_0.3_eV_of_the_conduction_band_bottom_percent": {"O 2p": 84, "Ba 5d": 10, "the rest": 6}, "shares_of_the_highest_filled_state_percent": {"O 2p": 87, "Ba 5d": 6, "the rest": 6}, "shares_of_the_lowest_empty_state_percent": {"O 2p": 81, "Ba 5d": 12, "the rest": 7}, "other_spins_edge_below_the_valence_band_top_eV": 0.45, "other_spins_edge_above_the_conduction_band_bottom_eV": 3.11, "top_and_bottom_have_opposite_spins": false}, "ground_state": {"method": "r²SCAN", "program": "our DFT code", "energy_above_hull_meV_per_atom": 103, "magnetic_order": "ferromagnetic", "kind_of_order_is_decided_in_this_method": false}, "notes_on_the_results": {"notes": ["The highest energy at which Ba 5p holds most of the states is −9.62 eV, and the next band begins 1.30 eV above that.", "The remaining notes are on the crystal's structure and ground state.", "The magnetic order is undecided, since the lowest states are too close to rank with confidence.", "A distortion to a lower symmetry strains the crystal by up to 0.4% and shifts atoms by up to 0.10 Å, which is averaged out in the structure that is given."]}, "run_times": {"this_property": ["Our DFT code, r²SCAN single point with density of states, 2 runs (40 atoms, 36 k-points, 252-point k-mesh for the density of states, spin-polarised): 16 min each on 16 vCPUs (AMD EPYC).", "Of these, the runs added for the analysis of the shells (methods run: r²SCAN) used 4.2 vCPU-hours.", "Of these, the runs added for the analysis of the band edges (methods run: r²SCAN) used 4.2 vCPU-hours.", "A calculation may also rest on runs that weren't added for it."]}}